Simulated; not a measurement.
{"material": "amorphous Ba₀.₈Si₀.₂O₁.₂ on GaN", "family": "amorphous insulators on GaN and silicon carbide", "design": {"channel": "GaN", "host": "Ba", "guest": "Si", "share": 0.2, "nitrogen": 0}, "what": "one cell of amorphous Ba₀.₈Si₀.₂O₁.₂", "formula": "Ba36O54Si9", "method": "Quenched from the melt with the learned potential PET-MAD, which also gave the vibrations, and relaxed with its cell in r²SCAN (our DFT code). The gap with vibrations is from one snapshot, so its difference from the gap at rest is noisy. A gap is at Γ. It passes over one filled level for every 20 anions, and up to as many empty ones that are spread over fewer than ten atoms. Our DFT code is version 0.2.0, and VASP is version 6.6.1, in our patched build r10. PET-MAD gives forces in two ways, as the gradient of its energy and by a quicker direct prediction, which needn't agree with it. This cell was quenched with the gradient, and the glasses in the method's own check against measurements with the direct forces. The optical permittivity is from r²SCAN in VASP.", "check_against_measurements": {"summary": "Barriers for holes were compared with 18 photoemission values from three groups, mostly of simple oxides on GaN. A change of insulator within one group's values was 0.63 eV off, against 1.03 eV for predicting no change, but among the metal oxides alone it was hardly better than predicting no change. Barriers for electrons failed the same check (1.6 eV off, no better than no change), and oxynitrides, the interface's own dipole and the other properties are unchecked.", "properties": {"barrier for holes": {"bar": "missed, with an error in a change of 0.63 eV, where 0.5 was allowed and predicting no change gives 1.03", "least_change_taken_as_resolved": "0.65 eV"}}, "failed": {"barrier for electrons": "an error in a change of 1.63 eV, against a bar of 0.50 and 1.60 for predicting no change"}}, "known_limit": "Against 12 measured cases on GaN and SiC, ten of this method's conduction edges were within about 0.8 eV, as often high as low. MgO's was about 3 eV too low, and that of an oxide of Al and Ti 1.5 eV too high. So a change in the barrier for electrons between insulators was no better than predicting none.", "caveats": ["By our own rule, a cell is partly crystallised if its cations' strongest Bragg peak is over half a perfect crystal's. Glassy ones have 0.15 to 0.4 of it, and some lie between.", "The hybrid's gaps of these glasses can miss those of real films by about 2 eV either way. Silica's is 9.9 eV against a measured 8.9 (Afanas'ev and Stesmans, 2000), and MgO's barriers on GaN are 2.3 eV for holes and 0.1 for electrons, against a measured 1.2 and 2.8 (Supardan and colleagues, 2019)."], "quench_ps": 14.1, "partly_crystallised": false, "density_g_cm3": 4.968, "optical_permittivity_zz": 3.328, "gap_ev": {"r2scan": 3.096, "hse06": 3.978, "dielectric_dependent_pbe0": 5.121, "dielectric_dependent_pbe0_with_vibrations": 4.981}, "cations": {"Ba": {"anions_around": 5.639, "median_bond_angstrom": 2.742}, "Si": {"anions_around": 4.0, "median_bond_angstrom": 1.638}}, "largest_force_left_ev_angstrom": 0.043, "structure_from_learned_potential": {"lattice_angstrom": [[12.763, 0.0, 0.0], [0.0, 12.763, 0.0], [0.0, 0.0, 12.763]], "sites_fractional": [["Ba", 0.8541, 0.5379, 0.4908], ["Ba", 0.511, 0.101, 0.124], ["O", 0.8837, 0.1967, 0.3922], ["Ba", 0.2998, 0.8657, 0.2381], ["Ba", 0.7625, 0.8168, 0.5341], ["O", 0.6942, 0.0634, 0.0829], ["Ba", 0.3104, 0.2702, 0.2549], ["Ba", 0.257, 0.8505, 0.545], ["O", 0.3825, 0.6283, 0.1373], ["O", 0.1276, 0.2077, 0.596], ["Ba", 0.9541, 0.5186, 0.9252], ["O", 0.526, 0.2583, 0.2647], ["Si", 0.6853, 0.4898, 0.9909], ["Ba", 0.0101, 0.1024, 0.2268], ["O", 0.1921, 0.6892, 0.4493], ["O", 0.9282, 0.9255, 0.2312], ["O", 0.1602, 0.1669, 0.3536], ["Ba", 0.7173, 0.9563, 0.914], ["O", 0.1194, 0.5326, 0.0211], ["O", 0.3717, 0.3293, 0.065], ["Ba", 0.0158, 0.8493, 0.0835], ["Ba", 0.3832, 0.4785, 0.8622], ["Si", 0.8319, 0.0934, 0.7287], ["O", 0.0054, 0.3201, 0.8858], ["O", 0.7276, 0.6127, 0.9646], ["O", 0.4267, 0.3914, 0.3918], ["O", 0.6381, 0.3821, 0.3924], ["O", 0.2672, 0.2882, 0.893], ["Ba", 0.242, 0.68, 0.0155], ["O", 0.416, 0.8237, 0.4049], ["Ba", 0.734, 0.2481, 0.527], ["O", 0.5249, 0.2278, 0.4783], ["Ba", 0.0257, 0.7964, 0.3759], ["O", 0.2963, 0.1448, 0.6989], ["Ba", 0.4898, 0.4637, 0.1545], ["Ba", 0.7619, 0.5839, 0.7548], ["Ba", 0.0339, 0.5641, 0.2059], ["Ba", 0.1296, 0.3426, 0.0526], ["O", 0.6924, 0.4697, 0.1155], ["Ba", 0.978, 0.0688, 0.5123], ["O", 0.3587, 0.9544, 0.055], ["O", 0.5651, 0.4826, 0.9504], ["Ba", 0.733, 0.932, 0.2268], ["Ba", 0.5101, 0.7656, 0.0366], ["Ba", 0.2979, 0.5874, 0.3274], ["Ba", 0.9859, 0.8805, 0.7516], ["O", 0.3688, 0.6666, 0.8569], ["O", 0.1384, 0.0084, 0.6529], ["O", 0.852, 0.7729, 0.9063], ["O", 0.2042, 0.9991, 0.9188], ["O", 0.1627, 0.9603, 0.3862], ["O", 0.6638, 0.6754, 0.6208], ["O", 0.2743, 0.0829, 0.5077], ["O", 0.5497, 0.8764, 0.874], ["O", 0.8814, 0.4685, 0.3129], ["O", 0.0337, 0.4685, 0.5282], ["Ba", 0.3559, 0.3085, 0.5843], ["Ba", 0.7402, 0.6319, 0.2502], ["O", 0.7179, 0.1362, 0.7681], ["O", 0.995, 0.7967, 0.5855], ["Ba", 0.5675, 0.5257, 0.5321], ["O", 0.8895, 0.6661, 0.0846], ["O", 0.8286, 0.9844, 0.6592], ["O", 0.907, 0.0682, 0.8317], ["Si", 0.2496, 0.0191, 0.0358], ["Si", 0.3491, 0.2401, 0.9761], ["Si", 0.5303, 0.3129, 0.3806], ["O", 0.8444, 0.7091, 0.39], ["Si", 0.5309, 0.8, 0.3501], ["Si", 0.2315, 0.0669, 0.3844], ["O", 0.7213, 0.7903, 0.0726], ["O", 0.952, 0.2615, 0.1267], ["O", 0.7305, 0.4157, 0.6354], ["O", 0.1333, 0.7387, 0.1921], ["O", 0.5648, 0.6765, 0.3602], ["O", 0.4196, 0.9116, 0.6454], ["O", 0.6177, 0.8806, 0.4062], ["Ba", 0.1003, 0.6231, 0.6168], ["Ba", 0.6161, 0.32, 0.7882], ["O", 0.2809, 0.1488, 0.0474], ["O", 0.4552, 0.1865, 0.9329], ["Si", 0.2071, 0.1097, 0.617], ["O", 0.162, 0.9948, 0.1237], ["Ba", 0.1163, 0.1579, 0.8298], ["O", 0.8858, 0.1815, 0.653], ["Ba", 0.4987, 0.7553, 0.7314], ["Ba", 0.4, 0.0082, 0.821], ["Ba", 0.0464, 0.3405, 0.3863], ["Ba", 0.4824, 0.0133, 0.4894], ["O", 0.1816, 0.4256, 0.2615], ["O", 0.4669, 0.4212, 0.6891], ["O", 0.9525, 0.5545, 0.7355], ["O", 0.5258, 0.8408, 0.2268], ["Ba", 0.786, 0.3181, 0.241], ["Si", 0.8005, 0.715, 0.0074], ["O", 0.3391, 0.0613, 0.318], ["Ba", 0.8478, 0.2265, 0.9667], ["Ba", 0.9789, 0.3571, 0.6858], ["O", 0.7574, 0.4126, 0.9195]]}, "structure_after_r2scan": {"lattice_angstrom": [[12.551, -0.209, -0.096], [-0.209, 12.326, 0.173], [-0.096, 0.173, 13.102]], "sites_fractional": [["Ba", 0.8389, 0.53, 0.486], ["Ba", 0.5083, 0.1029, 0.1259], ["O", 0.8892, 0.1913, 0.4066], ["Ba", 0.2837, 0.8895, 0.2399], ["Ba", 0.7553, 0.8323, 0.5286], ["O", 0.6951, 0.0711, 0.0727], ["Ba", 0.3167, 0.273, 0.272], ["Ba", 0.2644, 0.8206, 0.5556], ["O", 0.386, 0.6217, 0.1094], ["O", 0.1754, 0.199, 0.6284], ["Ba", 0.9587, 0.5329, 0.9328], ["O", 0.5439, 0.2751, 0.2641], ["Si", 0.6755, 0.4826, 0.9805], ["Ba", 0.0184, 0.1077, 0.2484], ["O", 0.1828, 0.6638, 0.431], ["O", 0.9292, 0.9292, 0.2396], ["O", 0.1698, 0.1823, 0.3931], ["Ba", 0.7092, 0.9521, 0.9119], ["O", 0.125, 0.534, 0.025], ["O", 0.3516, 0.2603, 0.0753], ["Ba", 0.0002, 0.8631, 0.0788], ["Ba", 0.3566, 0.495, 0.8287], ["Si", 0.8464, 0.0863, 0.7389], ["O", 0.0026, 0.3268, 0.8969], ["O", 0.7088, 0.6161, 0.9716], ["O", 0.4463, 0.4126, 0.3832], ["O", 0.6622, 0.3979, 0.3962], ["O", 0.2797, 0.308, 0.8878], ["Ba", 0.2358, 0.7023, 0.0085], ["O", 0.4116, 0.8152, 0.3932], ["Ba", 0.744, 0.2342, 0.5356], ["O", 0.5347, 0.2416, 0.4725], ["Ba", 0.0245, 0.7923, 0.3794], ["O", 0.3742, 0.1374, 0.6651], ["Ba", 0.473, 0.4435, 0.1199], ["Ba", 0.7603, 0.616, 0.7682], ["Ba", 0.0552, 0.5654, 0.2092], ["Ba", 0.1316, 0.3338, 0.0544], ["O", 0.6822, 0.4472, 0.1002], ["Ba", 0.0092, 0.0588, 0.5386], ["O", 0.3394, 0.9391, 0.0465], ["O", 0.5537, 0.4698, 0.9353], ["Ba", 0.737, 0.9449, 0.2292], ["Ba", 0.5136, 0.7787, 0.0706], ["Ba", 0.3268, 0.5994, 0.3214], ["Ba", 0.0059, 0.8542, 0.7639], ["O", 0.2904, 0.6533, 0.722], ["O", 0.2002, 0.0041, 0.7151], ["O", 0.8421, 0.7752, 0.9144], ["O", 0.1546, 0.9178, 0.9419], ["O", 0.1481, 0.9701, 0.3733], ["O", 0.6603, 0.6827, 0.6209], ["O", 0.259, 0.0414, 0.5256], ["O", 0.5345, 0.85, 0.8839], ["O", 0.8949, 0.4738, 0.3137], ["O", 0.0027, 0.4461, 0.5626], ["Ba", 0.3515, 0.3167, 0.5643], ["Ba", 0.7436, 0.6236, 0.2487], ["O", 0.7306, 0.1389, 0.7595], ["O", 0.0397, 0.8366, 0.5773], ["Ba", 0.5726, 0.5146, 0.5493], ["O", 0.8845, 0.6571, 0.0856], ["O", 0.8411, 0.9764, 0.6705], ["O", 0.9062, 0.0574, 0.8487], ["Si", 0.226, 0.995, 0.0172], ["Si", 0.3431, 0.2202, 0.9568], ["Si", 0.5485, 0.3303, 0.3764], ["O", 0.832, 0.7136, 0.3998], ["Si", 0.5245, 0.8297, 0.3322], ["Si", 0.2288, 0.0681, 0.4045], ["O", 0.7268, 0.7945, 0.0839], ["O", 0.9486, 0.2614, 0.1335], ["O", 0.7251, 0.4128, 0.6419], ["O", 0.1401, 0.7523, 0.1693], ["O", 0.5665, 0.7138, 0.2944], ["O", 0.4352, 0.8979, 0.6455], ["O", 0.6138, 0.8995, 0.4005], ["Ba", 0.1069, 0.6117, 0.62], ["Ba", 0.5912, 0.3052, 0.791], ["O", 0.2577, 0.1111, 0.9528], ["O", 0.458, 0.1808, 0.9212], ["Si", 0.2526, 0.0965, 0.6407], ["O", 0.159, 0.026, 0.1168], ["Ba", 0.101, 0.1688, 0.8192], ["O", 0.9209, 0.1755, 0.6741], ["Ba", 0.4908, 0.7384, 0.7281], ["Ba", 0.3938, 0.9885, 0.8217], ["Ba", 0.0468, 0.3506, 0.4065], ["Ba", 0.4801, 0.0237, 0.4998], ["O", 0.1954, 0.4255, 0.2675], ["O", 0.4585, 0.4237, 0.6862], ["O", 0.9553, 0.6179, 0.7514], ["O", 0.5061, 0.9073, 0.2274], ["Ba", 0.7887, 0.3172, 0.2442], ["Si", 0.7931, 0.7134, 0.015], ["O", 0.3394, 0.0723, 0.3439], ["Ba", 0.8385, 0.2232, 0.9794], ["Ba", 0.9146, 0.3771, 0.7207], ["O", 0.7552, 0.4205, 0.906]]}, "run_times": ["r²SCAN and HSE06 on the channel's crystal in our DFT code (4 atoms): 11 s on 16 vCPUs (Intel Xeon).", "melt and quench of the insulator on the channel with PET-MAD, 10 runs (276 atoms): 1,271 to 3,115 s each on 16 vCPUs (AMD EPYC).", "r²SCAN relaxation of the stack in our DFT code, 10 runs (366 atoms): 627 to 1,611 s each on 16 vCPUs (Intel Xeon).", "melt, quench and vibrations of the glass with PET-MAD, on its energy's gradient, 6 runs (99 atoms): 2,993 to 3,526 s each on 4 vCPUs (AMD EPYC).", "r²SCAN relaxation of the glass in our DFT code, 6 runs (99 atoms): 310 to 1,284 s each on 16 vCPUs (AMD EPYC, Intel Xeon).", "levels of the glass in our DFT code, once with HSE06 and twice with dielectric-dependent PBE0, 6 runs (99 atoms): 324 to 352 s each on 16 vCPUs (AMD EPYC)."]}